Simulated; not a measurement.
{"formula": "PuMo2Si2C", "space_group": "P4/mmm", "property": "electric field gradients and quadrupole couplings", "method": {"name": "r²SCAN", "program": "dft", "known_error": "In our tests on 74 crystals, none a known magnet or with a U, 83 quadrupole couplings lay typically 10% from the measured ones, but small ones can be far off, and in four salts with nearly degenerate d orbitals Fe's Mössbauer splittings were mostly 1.6 to 3 times too large."}, "notes": ["The gradients are for atoms at rest. Vzz is the tensor's principal value of largest size. A coupling is the size of eQVzz/h, for the isotope's tabulated quadrupole moment Q (Stone, IAEA, INDC(NDS)-0833, 2021).", "Spin–orbit coupling is left out, which can move the gradients at and beside Pu. In our tests it moved some heavy elements' by next to nothing, and Bi's in Bi₂Se₃ by over half.", "The gradients are those of the magnetic state, whose order, uneven filling of the orbitals or slight distortion can give a site a gradient or an asymmetry that the structure's symmetry forbids. Where it makes a site's atoms differ, the largest is given. An NQR line leaves out the hyperfine field of that order, which would split it.", "The remaining notes are on the crystal's structure and ground state.", "A partly filled 5f shell has several states in r²SCAN, and a calculation can end in one that is up to 0.1 eV per atom above the lowest, with another gap and another ranking of the magnetic orders. In our tests, r²SCAN's volumes for metals with moments on plutonium ran from 6% too small to 10% too large.", "The ground state's moments on plutonium are the spins alone, without the orbital moments that spin–orbit coupling brings. The real moments on plutonium, and their order, may be quite different, and in many such metals they vanish.", "DFT can miss strong correlation in the 5f bands of plutonium, so the real states at the Fermi level may be quite different.", "r²SCAN can give a metal moments that are too large, or that the real one lacks, and can choose the wrong order."], "caution": "Some of these results are doubtful; see the notes after them.", "values": {"sites": {"Pu": {"Vzz_1e21_V_per_m2": null}, "Mo": {"Vzz_1e21_V_per_m2": 16.4, "asymmetry": 0.67, "Vzz_axis": "along c", "isotope": "95Mo", "quadrupole_coupling_size_MHz": 8.71, "highest_NQR_line_MHz": 2.44}, "Si": {"Vzz_1e21_V_per_m2": 1.22, "asymmetry": 0.0}, "C": {"Vzz_1e21_V_per_m2": 2.79, "asymmetry": 0.0}}}, "structure": {"cell": {"a": 4.197, "c": 5.326}, "sites": [["Pu", "1a", 0, 0, 0], ["Mo", "2e", 0, 0.5, 0.5], ["Si", "2h", 0.5, 0.5, 0.2209], ["C", "1b", 0, 0, 0.5]], "relaxed_in": "r²SCAN", "starting_structure": "a calculated one, made by putting other elements into a structure from the Materials Project or the Crystallography Open Database and relaxing it with the learned potential PET-OMat"}, "ground_state": {"method": "r²SCAN", "program": "dft", "energy_above_hull_meV_per_atom": 0, "magnetic_order": "antiferromagnetic"}, "notes_on_the_results": {"notes": ["In 10²¹ V/m², Vzz comes out as −32.5 (asymmetry 0.00) at Pu. That isn't given as a value, since the f shell may be partly filled, and this calculation can't be relied on for which of its orbitals are filled.", "By Löwdin's projections, Mo's d orbitals hold 5.27 electrons, and dxy + dx²−y² − (dxz + dyz)/2 − dz² is −0.03, with z along the axis of Vzz. These counts move charge from anions to cations, so they compare only between sites with like neighbours, and to about 0.03 electron. A positive imbalance makes Vzz more positive, but uneven p orbitals, which aren't counted, often outweigh it.", "At Si and C, a coarser mesh of k-points may change the gradient by up to a quarter, or by 0.04 × 10²¹ V/m² where it is small."]}, "run_times": {"this_property": ["r²SCAN single point with electric field gradients, 2 runs (12 atoms, spin-polarised): 23 s (490 k-points) and 33 s (972 k-points) on 16 vCPUs (Intel Xeon).", "r²SCAN single point (12 atoms, 490 k-points, spin-polarised): 31 s on 16 vCPUs (Intel Xeon).", "Together these used 23 vCPU-minutes."]}}